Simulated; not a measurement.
{"formula": "BiRhSe", "space_group": "P2_13", "property": "self-trapping of a carrier as a small polaron", "of": {"carrier": "hole"}, "method": {"name": "r²SCAN supercell at one k-point, searched from several distortions in PBEsol, with the carrier's self-interaction avoided by taking its energy from an orbital of the distorted, neutral cell and its forces from a run with a twentieth of it", "program": "VASP 6.6.1, with our DFT code for the permittivities", "known_error": "In 34 cases in oxides and halides, of which only three were free holes, it agreed with measurement on whether a carrier traps itself."}, "notes": ["A starting distortion around a single atom was calculated for Rh, Bi and Se. Much of the valence-band top lies on Rh.", "The values leave out spin–orbit coupling.", "The remaining notes are on the crystal's structure and ground state.", "The ground state's two gaps alone don't show whether spin–orbit coupling has inverted the bands.", "Without spin–orbit coupling, the gap in r²SCAN of a compound of Pb, Bi or Po can be far wider than the real one, as it is in PbTe and Bi₂Te₃.", "With spin–orbit coupling a gap in r²SCAN is usually too narrow, unless the bands are inverted, so it needn't be nearer the real one than the gap without."], "structure": {"cell": {"a": 6.34}, "sites": [["Bi", "4a", 0.3709, 0.3709, 0.3709], ["Rh", "4a", 0.0127, 0.0127, 0.0127], ["Se", "4a", 0.6219, 0.6219, 0.6219]], "relaxed_in": "r²SCAN", "starting_structure": "a calculated one from the Materials Project"}, "values": {"trapping_energy_eV": 0.0}, "ground_state": {"method": "r²SCAN", "program": "our DFT code", "energy_above_hull_meV_per_atom": 0, "magnetic_order": "none"}, "notes_on_the_results": {"notes": ["The supercell has 48 atoms, and its images lie 11.0 Å apart. In that cell, at one k-point, VASP relaxed four starting distortions with PBEsol, in which none bound the hole, and then the likeliest of them with r²SCAN. In r²SCAN, at that k-point, the undistorted cell's highest filled orbital is 47% on Rh, 31% on Bi and 22% on Se, counting only what lies within spheres about the atoms.", "No self-trapped hole was found. From the likeliest starting structure it spread through the cell in both functionals, even when the forces that it exerts on the atoms were artificially increased. So the trapping energy is given as 0. A large polaron, wider than the cell, isn't ruled out."]}, "run_times": {"this_property": ["Our DFT code, r²SCAN DFPT Γ-point phonons, permittivity and Born charges with their ground state (12 atoms, 250 k-points, 360-point k-mesh for the field's response in a reduced basis): 33 min on 16 vCPUs (Intel Xeon)."]}}